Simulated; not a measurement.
{"property": "capture of carriers at a defect's level", "host": "4H-SiC", "formula": "SiC", "space_group": "P6_3mc", "defect": "B on a site of C next to O on a site of C", "symbol": "B_C–O_C", "level": "(0/-1)", "lies_on": "the quasi-cubic site of C and the quasi-cubic site of C", "method": "Every value is calculated by DFT, and not measured, in our plane-wave PAW DFT code. Each is under its method's name: the screened hybrid HSE06; DD-r²SCAN, which is r²SCAN with a share of 1/ε∞ = 0.151 of unscreened exact exchange; the middle-range hybrid HISS; or plain r²SCAN, whose gap is too narrow. The cell has 160 sites, on r²SCAN's lattice, with a shifted 2×2×2 k-mesh and smooth cutoffs centred on 510 eV (HSE06 and HISS) and 540 eV (DD-r²SCAN and r²SCAN). Each charge's start came from a search of many sites, shapes and spins in r²SCAN and HSE06, on an earlier build. HSE06 relaxed those starts. To find two states that a downhill path joins, one charge's structure is then given the other charge and relaxed. Each method relaxed both states at those spins, and followed each along the line through the minima, with closed shells kept unpolarised. Lower electronic states were searched for at both minima's structures, and not at the other points. The points take a looser SCF tolerance than the default, which moved a test's energy by under 0.2 meV. Where the carrier leaves its orbital on the defect, the difference of the two curves is extended as a straight line. Levels have Kumagai and Oba's correction (Phys. Rev. B 89, 195205), and count from that method's own band edges. The ions beyond the cell are added, as a second vibration that a point charge displaces, to the relaxation energies, Huang–Rhys factors, light, barriers and cross-sections. Cross-sections follow Alkauskas, Yan and Van de Walle (Phys. Rev. B 90, 075202), on each method's anharmonic curves. All take HSE06's electron–phonon coupling with the bands within 26 meV of the edge, uncorrected for the cell's charge, and a point charge's Sommerfeld factor at HSE06's harmonic mean mass. That analysis is by our own code. There is no spin–orbit coupling, dispersion term, vibrational entropy or narrowing of the gap by vibrations.", "lab_check": {"result": "This kind missed most of the marks that were set before it was compared with measurements. Only its levels passed. The figures are HSE06's, mostly for Si, Ge and GaN, and no gate oxide or silicon nitride was checked.", "levels": "Passed in HSE06 and DD-r²SCAN, and missed in the other two. 55 of 57 were found, and missed by 0.13 eV on average (10% of the gap), and by up to 0.67. DD-r²SCAN's missed by 0.13, HISS's by 0.18 and r²SCAN's by 0.28. Differences within a host missed by 0.14 eV, which is 90% of their mean size, though those over 0.2 eV had the right sign in 93% of pairs. The only three in oxides (Ga₂O₃ and ZnO) were all about 0.4 eV too shallow (34 to 71% of their depth). HSE06's gaps of GaN and AlN are 8% too narrow, and the other hybrids' 5 to 16% too wide. Oxides' gaps may be further off.", "relaxation_energies": "Missed. 20 were too large by 0.17 eV on average (53% of the measured mean), as an offset and not a factor, and the other hybrids' were larger still. In GaN about 0.07 eV of that comes from how the measured ones are defined. Changes within a host were good to 28%, and those over 0.1 eV had the right sign in 96% of pairs. Ten phonon energies were 37% too low, largely as they leave out the ions beyond the cell.", "light": "Missed. All 16 energies were too low, by 0.45 eV on average (17%; DD-r²SCAN's missed by 12% and HISS's by 11%) and by up to 1.3 in ZnO, though changes over 0.2 eV within a host all had the right sign. Ten widths in GaN were within 11% on average, but their order was unreliable.", "cross_sections": "Missed badly. 30 of 44 got a value. The 16 that release under three times their relaxation energy were off by a median factor of 10, and by up to 10⁵. The other 14 were off by a median factor of about 6,000, and by up to 10¹⁰ or more, nearly all too low, as were all 7 at attractive centres.", "barriers": "Missed. The cross-sections' own had a value for only 11, which missed by 0.02 eV on average, or as much as their size. Of the 16 classical barriers on the curves, 8 were under 0.1 eV, and the rest were 0.12 to 2.3 eV. So a high barrier or a small cross-section here doesn't show that the real capture is slow."}, "known_error": "A random sample, of 69 levels of 25 defects, was repeated in HSE06 in a cell about twice as large, at one k-point. In gaps over 2 eV the levels moved by 0.3% of the gap on average, the relaxation energies by 1.5% of their mean and the barriers by 5% of theirs. In narrower gaps those were 1.3%, 7% and 27%, the last mostly in a few cases. Cross-sections typically moved under twofold, but at worst by over 10⁵ (in Ge). By the later, fuller set of those repeats, about one in nine distances between the minima, and one in seven Huang–Rhys factors, moved by 10% or more. Searching 26 crossings in all coordinates changed their barriers by about 20% of their mean, and lowered 5 by over 0.1 eV. In a small cell, VASP's HSE06 repeated 172 sums of the two relaxation energies to 0.3% of their mean in the wider gaps, and to 0.5% in the narrower. In one more it ended in another electronic state, and was 55% higher. A barrier that rests on an extended curve is rough. Searching 61 defects again, with three times the random moves, found a lower state at 7 of their 183 stable charges (4%).", "definitions": "Q is the mass-weighted distance along the straight line from the higher charge's minimum (x = 0) to the lower's (x = 1). A charge's relaxation energy is its energy at the other's structure above its own minimum. Its phonon energy is from the cell's curvature along Q about that minimum, and its Huang–Rhys factor counts the phonons in its relaxation. A barrier on the curves is the least classical energy at which the two states meet, with the carrier at its band's edge. Tunnelling or a crossing off the line can make a real activation energy far lower, and a repulsive centre's field adds to it. Marcus's is (released − λ)²/4λ, for the mean relaxation energy λ, where the two are within twofold. A capture is inverted if it releases more than the final charge's relaxation energy. Light's energies are vertical ones, between the level and that band's edge. They're given where they lie in the gap and both charges keep the carrier on the defect, and don't show that it glows. A width is at half height, for a Gaussian. It takes one vibration along the line for all those in the cell, and so is narrower than they would give wherever soft and stiff ones both take part. A cross-section is for direct capture by many phonons alone, into one final structure, and is the coefficient over √(3kT/m), with the density-of-states mass. It leaves out capture through excited or hydrogen-like states, other vibrations, Auger capture and light, so a real one can be far larger. The carrier is taken to be in its band, though many oxides trap holes by themselves. A host's atom between the sites, with an empty site beside it, has sometimes just swung aside by about 1 Å, with its bonds whole. A small v is a vacancy.", "notes_with_values_in_HSE06_unless_they_name_another_method": ["Some of these results are doubtful; see the notes after them."], "band_gap_eV": {"HSE06": 3.14, "DD-r²SCAN": 3.5, "HISS": 3.68, "r²SCAN": 2.61}, "level_above_valence_band_eV": {"HSE06": 2.46, "DD-r²SCAN": 2.61, "HISS": 2.77, "r²SCAN": 2.13}, "distance_between_the_minima_u½Å": {"HSE06": 4.12, "DD-r²SCAN": 4.04, "HISS": 4.12, "r²SCAN": 4.08}, "longest_move_of_an_atom_Å": {"HSE06": 0.58, "DD-r²SCAN": 0.57, "HISS": 0.58, "r²SCAN": 0.58}, "part_of_each_relaxation_energy_from_ions_beyond_the_cell_eV": 0.09, "states": [{"charge": 0, "net_spin_μB": 1, "structure_in_HSE06": "One O lies 0.34 Å from a 4-fold site of C, with 3 Si at 1.86 Å. One B lies on a 4-fold site of C, with 4 Si at 1.87 to 1.93 Å. Those two atoms are 3.36 Å apart.", "relaxation_energy_eV": {"HSE06": 1.38, "DD-r²SCAN": 1.37, "HISS": 1.49, "r²SCAN": 1.3}, "phonon_energy_meV": {"HSE06": 31, "DD-r²SCAN": 30, "HISS": 32, "r²SCAN": 31}, "Huang_Rhys_factor": {"HSE06": 42.0, "DD-r²SCAN": 43.0, "HISS": 45.0, "r²SCAN": 40.0}}, {"charge": -1, "net_spin_μB": 0, "structure_in_HSE06": "One O lies 0.76 Å from a 4-fold site of C, with 2 Si at 1.66 Å. One B lies on a 4-fold site of C, with 4 Si at 1.93 to 2.00 Å. Those two atoms are 3.07 Å apart.", "relaxation_energy_eV": {"HSE06": 0.75, "DD-r²SCAN": 0.84, "HISS": 0.98, "r²SCAN": 0.64}, "phonon_energy_meV": {"HSE06": 37, "DD-r²SCAN": 37, "HISS": 39, "r²SCAN": 36}, "Huang_Rhys_factor": {"HSE06": 19.0, "DD-r²SCAN": 21.0, "HISS": 24.0, "r²SCAN": 16.0}}], "electron_capture": {"reaction": "B_C–O_C(0) + e⁻ → B_C–O_C(-1)", "centre": "neutral", "energy_released_eV": {"HSE06": 0.68, "DD-r²SCAN": 0.89, "HISS": 0.91, "r²SCAN": 0.48}, "barrier_on_the_curves_eV": {"HSE06": 0.01, "DD-r²SCAN": 0.01, "HISS": 0.01, "r²SCAN": 0.06}, "Marcus's_barrier_eV": {"HSE06": 0.03, "DD-r²SCAN": 0.01, "HISS": 0.02}, "absorbed_light_that_frees_the_carrier_eV": {"HSE06": 2.05, "DD-r²SCAN": 2.26, "HISS": 2.41, "r²SCAN": 1.77}, "doubts_on_the_cross_section": "A value over 1.2e-13 cm² passes what s-wave scattering allows at 300 K, so it only shows that the capture is very fast.", "direct_multiphonon_cross_section_at_300_K_cm²": {"HSE06": 5.8e-13, "DD-r²SCAN": 3.9e-13, "HISS": 4.9e-13, "r²SCAN": 7.9e-14}, "its_range_among_the_hybrids_in_decades": 0.2, "in_HSE06": {"coupling_eV_per_u½Å": 0.098, "coupling_taken_at": "B_C–O_C(-1)", "Sommerfeld_factor_at_300_K": 1.0, "coefficient_at_300_K_cm³_per_s": 1.1e-05, "cross_section_cm²": {"150 K": 7.8e-13, "450 K": 4.8e-13}, "its_activation_energy_near_300_K_eV": -0.01}}, "hole_capture": {"reaction": "B_C–O_C(-1) + h⁺ → B_C–O_C(0)", "centre": "attractive", "energy_released_eV": {"HSE06": 2.46, "DD-r²SCAN": 2.61, "HISS": 2.77, "r²SCAN": 2.13}, "barrier_rests_on_an_extended_curve_in": "HSE06, DD-r²SCAN, HISS and r²SCAN", "Marcus's_barrier_eV": {"HSE06": 0.46, "DD-r²SCAN": 0.51, "HISS": 0.48}, "emitted_light_eV": {"HSE06": 1.09, "DD-r²SCAN": 1.25, "HISS": 1.27, "r²SCAN": 0.83}, "its_width_at_0_K_eV": {"HSE06": 0.5, "DD-r²SCAN": 0.51, "HISS": 0.53, "r²SCAN": 0.49}, "absorbed_light_that_frees_the_carrier_eV": {"DD-r²SCAN": 3.45}, "doubts_on_the_cross_section": "An attractive centre often captures much faster through its hydrogen-like states.", "direct_multiphonon_cross_section_at_300_K_cm²": {"HSE06": 6.4e-17, "DD-r²SCAN": 1.1e-17, "HISS": 1.2e-17, "r²SCAN": 8.8e-16}, "its_range_among_the_hybrids_in_decades": 0.8, "in_HSE06": {"coupling_eV_per_u½Å": 0.014, "coupling_taken_at": "B_C–O_C(0)", "Sommerfeld_factor_at_300_K": 13.0, "coefficient_at_300_K_cm³_per_s": 5.9e-10, "cross_section_cm²": {"150 K": 3.3e-17, "450 K": 1.5e-16}, "its_activation_energy_near_300_K_eV": 0.05}}, "agreement_between_methods": {"the_level_lies": {"in the gap's upper half": "HSE06, DD-r²SCAN, HISS and r²SCAN"}, "the_lower_barrier_on_the_curves_is": {"the electron's": "HSE06, DD-r²SCAN, HISS and r²SCAN"}, "the_electron's_capture_is": {"not inverted": "HSE06, HISS and r²SCAN", "inverted": "DD-r²SCAN"}, "the_hole's_capture_is": {"inverted": "HSE06, DD-r²SCAN, HISS and r²SCAN"}, "range_of_λ_among_the_hybrids_as_percent_of_its_mean": 15}, "atoms_in_HSE06": {"orbital_that_takes_the_carrier": "By Löwdin's projections at x = 0.4 and one k-point, which can make like atoms differ, it has 27% on Si4 (mostly p), 18% on Si3 (mostly p) and 9% on O1 (mostly s), and 9% on the half of the atoms that is furthest from the defect.", "bonds_and_near_distances_that_change_most_Å_from_0_to_-1": ["Si3–O1 1.862 → 2.385", "Si2–O1 1.862 → 1.663", "Si1–O1 1.859 → 1.661", "Si3–C1 1.855 → 2.006", "Si4–B1 1.874 → 1.998", "C2–Si8 1.910 → 1.860"], "columns": "atom | place at x = 0, in Å from the defect's middle | move to x = 1, in Å | moments at x = 0 and 1, in μB | Bader charges likewise", "nearest_atoms": ["O1 | -0.77 -1.49 -0.06 | 0.49 -0.04 -0.31 | 0.07 0.00 | -1.74 -1.72", "B1 | 0.77 1.49 0.06 | -0.13 -0.13 0.04 | 0.02 0.00 | -2.84 -2.64", "Si1 | 0.81 -2.11 0.69 | 0.10 -0.02 -0.08 | 0.04 0.00 | 2.89 2.97", "Si2 | -0.77 -1.21 -1.90 | 0.11 -0.03 -0.06 | 0.04 0.00 | 2.91 2.98", "Si3 | -2.35 -2.11 0.70 | 0.01 0.29 0.10 | 0.06 0.00 | 2.88 2.10", "Si4 | -0.82 0.87 0.82 | -0.19 -0.37 -0.01 | 0.24 0.00 | 2.28 1.98", "Si5 | 2.32 0.60 0.72 | -0.03 -0.03 -0.01 | 0.01 0.00 | 2.71 2.67", "Si6 | 0.75 1.50 -1.85 | -0.01 -0.03 0.02 | 0.01 0.00 | 2.73 2.69", "Si7 | 0.76 3.30 0.71 | -0.04 -0.08 0.00 | 0.04 0.00 | 2.69 2.63", "C1 | -2.31 -3.85 0.06 | 0.04 0.15 0.03 | 0.00 0.00 | -2.88 -2.78", "C2 | -3.83 -1.17 0.07 | -0.11 0.03 0.01 | 0.01 0.00 | -2.87 -2.88", "Si8 | -5.39 -2.06 0.70 | -0.04 0.02 0.00 | 0.01 0.00 | 2.84 2.86"]}, "curves_in_HSE06": {"columns": "x | Q in u½Å | the cell's energy in eV above its own minimum, of B_C–O_C(0) | of B_C–O_C(-1). Brackets mark a point that the curve leaves out, as one charge's electrons are changing their state there or before it, and a dash one that wasn't obtained.", "points": ["-0.83 | -3.41 | 2.607 | 3.227", "-0.63 | -2.61 | 1.412 | 2.074", "-0.44 | -1.81 | 0.609 | 1.300", "-0.35 | -1.45 | 0.370 | 1.067", "0.00 | 0.00 | 0.000 | 0.661", "0.20 | 0.82 | 0.054 | 0.616", "0.40 | 1.65 | 0.168 | 0.513", "0.60 | 2.47 | 0.369 | 0.311", "0.80 | 3.29 | 0.731 | 0.097", "1.00 | 4.12 | 1.288 | 0.000", "1.25 | 5.16 | (2.121) | 0.205", "1.42 | 5.86 | – | 0.621", "1.62 | 6.67 | – | 1.421", "1.81 | 7.47 | – | 2.628"]}, "host_crystal": {"primitive_cell_Å": ["3.0779 0.0000 0.0000", "-1.5390 2.6655 0.0000", "0.0000 0.0000 10.0772"], "supercell_matrix": [[0, 4, 0], [2, -1, -1], [-5, -2, 0]], "nearest_image_Å": 12.3, "means_over_directions_in_r²SCAN": {"optical_permittivity": 6.64, "static_permittivity": 10.0, "mean_longitudinal_optical_phonon_meV": 121}, "masses_of_one_band_and_valley_in_HSE06": {"electron": {"density_of_states": 0.35, "harmonic_mean": 0.34}, "hole": {"density_of_states": 1.6, "harmonic_mean": 0.68}}}, "notes_on_the_results": {"notes_with_values_in_HSE06_unless_they_name_another_method": ["This B_C–O_C(0) lies 0.16 eV above the lowest that was found at that charge, which lies on the hexagonal site of C and the quasi-cubic site of C. The level between the two charges' lowest states, which needs a change of site, is at 2.62 eV from the valence band's edge."]}, "run_times": ["HSE06 relaxation and search for lower electronic states in our DFT code, 4 runs (160 atoms): 27 to 47 s each on one H100.", "HSE06 in our DFT code: both charges' relaxations, the points of both curves, and the searches for lower electronic states (160 atoms): 193 s on one H100.", "HSE06 relaxation of the perfect supercell, and band edges in the primitive cell, in our DFT code (160 atoms): 17 s on one H200.", "HSE06 electron–phonon couplings with the band edges in our DFT code (160 atoms): 154 s on one H100.", "DD-r²SCAN in our DFT code: both charges' relaxations, the points of both curves, and the searches for lower electronic states (160 atoms): 266 s on one H100.", "DD-r²SCAN relaxation of the perfect supercell, and band edges in the primitive cell, in our DFT code (160 atoms): 22 s on one H200.", "HISS in our DFT code: both charges' relaxations, the points of both curves, and the searches for lower electronic states (160 atoms): 252 s on one H100.", "HISS relaxation of the perfect supercell, and band edges in the primitive cell, in our DFT code (160 atoms): 24 s on one H200.", "r²SCAN in our DFT code: both charges' relaxations, the points of both curves, and the searches for lower electronic states (160 atoms): 1,349 s on 32 vCPUs (AMD EPYC 9755).", "r²SCAN relaxation of the perfect supercell, and band edges in the primitive cell, in our DFT code (160 atoms): 27 s on 32 vCPUs (AMD EPYC)."]}